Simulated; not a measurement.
{"formula": "CaMgSb2", "space_group": "Pnma", "property": "relaxed structure and formation energy", "method": {"name": "r²SCAN+rVV10", "program": "dft"}, "notes": ["A learned potential took the relaxation's first steps, and DFT finished it. No distortion of lower symmetry was looked for, except any that an order of spins or orbitals brings, so the crystal may be unstable against one.", "The hull is built from a list of measured and predicted phases of these elements, in the same method. Most of those were relaxed by a learned potential and then loosely by DFT, which in a few left the potential's cell as it was.", "A label such as Sb1 counts that element's sites, in the structure's order.", "The formation energy is relative to fcc Ca, hcp Mg and rhombohedral Sb.", "Our list of phases has no other structure of this formula, so none was compared."], "caution": "Some of these results are doubtful; see the notes after them.", "structure": {"cell": {"a": 22.651, "b": 4.397, "c": 4.423}, "sites": [["Ca", "4c", 0.1087, 0.25, 0.2296], ["Mg", "4c", 0.2502, 0.25, 0.731], ["Sb", "4c", 0.0014, 0.25, 0.7219], ["Sb", "4c", 0.331, 0.25, 0.2309]], "relaxed_in": "r²SCAN+rVV10", "before_relaxation": {"source": "a calculated one from the Alexandria database", "space_group": "Pnma", "cell": {"a": 22.769, "b": 4.438, "c": 4.459}, "sites": [["Ca", "4c", 0.1094, 0.25, 0.2295], ["Mg", "4c", 0.2501, 0.25, 0.728], ["Sb", "4c", 0.0015, 0.25, 0.7211], ["Sb", "4c", 0.3323, 0.25, 0.2284]]}}, "values": {"formation_energy_eV_per_atom": -0.783, "energy_above_hull_meV_per_atom": 42, "cohesive_energy_eV_per_atom": 3.19, "band_gap_eV": 0.0, "states_at_fermi_level_per_eV_per_atom": 0.09, "unenhanced_sommerfeld_coefficient_mJ_per_K2_per_mol_of_atoms": 0.2, "density_g_per_cm3": 4.64, "volume_Å3_per_atom": 27.53, "magnetic_order": "none", "formation_energy_with_spin_orbit_eV_per_atom": -0.782, "band_gap_with_spin_orbit_eV": 0.0, "states_at_fermi_level_with_spin_orbit_per_eV_per_atom": null, "dimensions_of_bonding": 3, "is_polar": false, "nearest_neighbours_Å": {"Mg–Sb": 2.87, "Sb–Sb": 2.95, "Ca–Sb": 3.26}, "neighbours": {"Ca": "8 Sb at 3.26 to 3.41 Å and 4 Mg (2 at 3.88, 1 at 3.89 and 1 at 3.90 Å)", "Mg": "4 Sb at 2.87 Å, 4 Mg at 3.12 Å and 4 Ca (2 at 3.88, 1 at 3.89 and 1 at 3.90 Å)", "Sb1": "4 Sb (2 at 2.95 and 2 at 3.30 Å) and 4 Ca (1 at 3.26, 1 at 3.31 and 2 at 3.33 Å)", "Sb2": "4 Mg at 2.87 Å and 4 Ca (2 at 3.40 and 2 at 3.41 Å)"}, "lowest_mixture_of_other_formulas": [{"formula": "CaMg2Sb2", "space_group": "P-3m1", "share_of_atoms": 0.625, "formation_energy_eV_per_atom": -0.881, "structure_is_from": "the Materials Project"}, {"formula": "CaSb2", "space_group": "P2_1/m", "share_of_atoms": 0.375, "formation_energy_eV_per_atom": -0.73, "structure_is_from": "the Materials Project"}], "energy_above_that_mixture_meV_per_atom": 42}, "notes_on_the_results": {"notes": ["Its filled and empty bands overlap or come close between the points of the k-mesh that was tried first. So its energy is from a series of denser meshes, the last two of which agree within 1 meV per atom.", "The values with spin–orbit coupling rest on a further run, with no atom moved. All the others leave it out. Its states at the Fermi level have no value with spin–orbit coupling, since the further runs, on their own k-points, don't agree well enough with the ground state.", "The states at the Fermi level are averaged over about 0.1 eV. Its bands overlap so little that this average may be what gives it most of them, so they and the Sommerfeld coefficient are only rough.", "The relaxed crystal is itself among the listed phases, one from Alexandria.", "No moments survive from a start with parallel spins.", "It has no gap, as the valence and conduction bands overlap, by at least 0.09 eV.", "With spin–orbit coupling it has no gap, as the valence and conduction bands overlap by at least 0.04 eV. Without it there is none, as they overlap by at least 0.09 eV. The two overlaps come from different k-points, so a change in them needn't all be the coupling's.", "Its bands, in r²SCAN+rVV10, touch or overlap only slightly, and that functional can close a real gap."], "on_the_method": {"known_error": "On compounds with a large volume per atom in our tests, it missed measured formation enthalpies by 0.06 eV per atom and volumes by 1.7% on average. Its competing phases and elements may have used any of our builds. Put on one zero, their energies agreed within 0.13 meV per atom in nine of ten, but about one magnetic run in fifty ended in another state."}}, "run_times": {"relaxation_and_ground_state": ["The learned potential PET-MAD, first guess at the structure, which DFT may not use (16 atoms): 16 s on 4 vCPUs (AMD EPYC).", "r²SCAN+rVV10 single point, 3 runs (16 atoms): from 10 s (30 k-points, light settings) to 38 s (25 k-points, spin-polarised) on 4 vCPUs (Intel Xeon), summing to 67 s.", "r²SCAN+rVV10 single point (16 atoms, 98 k-points): 8 s on 16 vCPUs (AMD EPYC).", "r²SCAN+rVV10 relaxation (16 atoms, 40 k-points, 7 steps): 4 s on one H100 GPU.", "r²SCAN+rVV10 single point with band energies, 3 runs (16 atoms, 50 k-points): from 8 s (bands at 54 k-points) to 14 s (bands at 79 k-points) on 16 vCPUs (AMD EPYC), summing to 35 s.", "r²SCAN+rVV10 single point, 2 runs (16 atoms): 2.4 min (576 k-points) and 3.1 min (252 k-points) on 4 vCPUs (Intel Xeon).", "r²SCAN+rVV10 relaxation (16 atoms, 252 k-points, 6 steps): 45 s on 16 vCPUs (Intel Xeon).", "r²SCAN+rVV10 single point with band energies, 3 runs (16 atoms, 98 k-points): from 32 s (bands at 15 k-points) to 80 s (bands at 36 k-points) on 4 vCPUs (Intel Xeon), summing to 3.1 min.", "r²SCAN+rVV10 single point with density of states (16 atoms, 50 k-points, 400-point k-mesh for the density of states): 80 s on 4 vCPUs (Intel Xeon).", "r²SCAN+rVV10+SOC single point with density of states (16 atoms, 50 k-points, 400-point k-mesh for the density of states): 6.9 min on 16 vCPUs (Intel Xeon).", "r²SCAN+rVV10+SOC single point with band energies, 2 runs (16 atoms, 50 k-points, bands at 16 k-points): 1.7 to 2.0 min each on 4 vCPUs (Intel Xeon).", "Together these used 3.2 vCPU-hours and 4 s of an H100."]}}